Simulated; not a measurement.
{"formula": "Y8Si11", "space_group": "Imm2", "property": "surface energy and work function", "of": {"face": "(0 0 1)", "terminations": ["2 Y, with 2 Si at 0.64 Å and 2 Si at 2.11 Å beneath it as cut", "2 Y, with 2 Si at 0.65 Å and Si at 2.04 Å beneath it as cut"]}, "method": {"name": "r²SCAN on a slab", "program": "dft", "known_error": "In our r²SCAN tests, work functions were 0.2 eV too low on average and up to 0.7 (37 faces of 16 crystals), and five elements' mean surface energies within 21% of measurement; compounds' are untested."}, "notes": ["Those differ slightly, which adds to the error of any difference between the runs, and can by itself fail a check.", "The surface stress is rough: in our test on one face of a metal, it went from 0.8 to 1.9 N/m with the mesh and the thickness.", "The cut breaks 24.6 Y–Y (3.68 to 3.71 Å) and 12.3 Y–Si (2.97 to 2.99 Å) bonds per nm², for the two new faces together.", "The slab's two sides differ, so its energy and stress are their means, and any pair of numbers is in the order of the terminations.", "The slab is bare and stoichiometric. A learned potential (PET-OMat) chose its cut and starting positions, from which r²SCAN relaxed it, with its middle held. A reconstruction may have been missed, and no other thickness was tried."], "structure": {"cell": {"a": 4.233, "b": 7.671, "c": 24.01}, "sites": [["Y", "2a", 0, 0, 0], ["Y", "2a", 0, 0, 0.2731], ["Y", "2b", 0, 0.5, 0.0046], ["Y", "2b", 0, 0.5, 0.2754], ["Y", "4d", 0, 0.2503, 0.8717], ["Y", "4d", 0, 0.2565, 0.1437], ["Si", "2a", 0, 0, 0.3973], ["Si", "2a", 0, 0, 0.5912], ["Si", "2a", 0, 0, 0.6893], ["Si", "2b", 0, 0.5, 0.3993], ["Si", "2b", 0, 0.5, 0.6805], ["Si", "4d", 0, 0.247, 0.4595], ["Si", "4d", 0, 0.256, 0.747], ["Si", "4d", 0, 0.2968, 0.5587]], "relaxed_in": "r²SCAN", "starting_structure": "a calculated one from the Open Quantum Materials Database", "slab": {"atoms": 19, "thickness_A": 12.0, "surface_cell": {"a": 4.23, "b": 7.67, "gamma": 90.0}}}, "values": {"mean_surface_energy_J_per_m2": 1.17, "work_function_eV": [2.39, 2.43], "mean_tensile_surface_stress_averaged_over_directions_N_per_m": 1.0, "outer_atoms_move_out_from_slab_middle_A": [{"Y": -0.08}, {"Y": -0.08}]}, "ground_state": {"method": "r²SCAN", "program": "dft", "energy_above_hull_meV_per_atom": 4, "magnetic_order": "none"}, "run_times": {"this_property": ["The learned potential PET-OMat, first guess at the structure, which DFT may not use (19 atoms): 11 s on 4 vCPUs (AMD EPYC).", "The learned potential PET-OMat, screening and relaxations of candidate slabs, 3 runs (at most 112 atoms): from 82 s (1 face) to 3.1 min (15 faces) on 16 vCPUs, summing to 7.0 min.", "r²SCAN relaxation in a fixed cell (19 atoms, 45 k-points, cell with vacuum, 5 steps): 52 s on 4 vCPUs (Intel Xeon 6975P-C).", "r²SCAN relaxation in a fixed cell (38 atoms, 27 k-points, cell with vacuum, 5 steps): 40 s on 16 vCPUs (AMD EPYC).", "r²SCAN single point, 2 runs (cell with vacuum): 3.2 min (19 atoms, 104 k-points) and 4.4 min (38 atoms, 65 k-points) on 4 vCPUs.", "r²SCAN single point (19 atoms, 624 k-points): 69 s on 16 vCPUs (AMD EPYC).", "r²SCAN single point (19 atoms, 585 k-points): 25 min on 4 vCPUs (Intel Xeon Platinum 8488C).", "r²SCAN relaxation in a fixed cell, 3 runs (cell with vacuum, 6 steps): from 49 s (38 atoms, 27 k-points) to 2.7 min (76 atoms, 15 k-points) on 16 vCPUs (AMD EPYC), summing to 4.4 min.", "r²SCAN single point, 5 runs: from 47 s (19 atoms, 624 k-points) to 3.0 min (76 atoms, 28 k-points, cell with vacuum) on 16 vCPUs (AMD EPYC), summing to 7.5 min.", "Together these used 7.8 vCPU-hours.", "These runs were for 5 cuts of its faces together."]}}